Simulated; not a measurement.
{"formula": "Hf4AlC2", "space_group": "Cmcm", "property": "Bader charges", "method": {"name": "r²SCAN, with Bader's analysis of the density", "program": "our DFT code", "known_error": "In our tests on over 100 crystals, our DFT code's and VASP's mean charges of an element differed by 0.01 e in the median, and by about 0.3 e at most, in perchlorates, where our DFT code's match a calculation with all the electrons."}, "notes": ["Sites are numbered by element in the order of the structure's list, and are given only where an element's atoms differ by 0.05 e or more.", "A Bader charge is not an oxidation state: in a salt it's usually smaller, and in an alloy it also counts how the atoms share the space.", "Our own script averages the atoms' charges, and gives any maximum of the density on a bond between two like atoms of a non-metal or metalloid to those atoms.", "Electrons between the atoms, as in an electride, count as an atom's unless the density has a maximum there.", "The values leave out spin–orbit coupling."], "values": {"mean_charges_e": {"Hf": 1.46, "Al": -1.37, "C": -2.23}, "charges_of_unlike_sites_e": {"Hf1": 1.81, "Hf2": 1.05, "Hf3": 1.48}, "mean_basin_volumes_Å3": {"Hf": 14.7, "Al": 23.4, "C": 14.7}}, "structure": {"cell": {"a": 3.369, "b": 11.249, "c": 11.782}, "sites": [["Hf", "4a", 0, 0, 0], ["Hf", "4c", 0, 0.4181, 0.25], ["Hf", "8f", 0, 0.2607, 0.6057], ["Al", "4c", 0, 0.1095, 0.25], ["C", "8f", 0, 0.3641, 0.0595]], "relaxed_in": "r²SCAN", "starting_structure": "a calculated one from the Alexandria database"}, "ground_state": {"method": "r²SCAN", "program": "our DFT code", "energy_above_hull_meV_per_atom": 69, "magnetic_order": "none"}, "run_times": {"this_property": ["Our DFT code, r²SCAN single point with Bader charges (14 atoms, 450 k-points): 22 s on 16 vCPUs (AMD EPYC)."]}}